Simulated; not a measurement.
{"step": "Hf(HBr)(NH)Br3* → Hf(NH)Br3* + HBr*", "face": "HfN(100)", "about": "Part of a network of reactions for the thermal atomic layer deposition of HfN on itself. The slab was cut from the crystal at rev-vdW-DF2's lattice (a = 4.529 Å), and is 6.9 Å thick, with its lowest 50% of atoms held and Hf and N outermost. In rev-vdW-DF2 it had the lowest surface energy of 6 endings with the film's own formula, of 6 low-index faces that aren't polar, each in its smallest cell. In rev-vdW-DF2's tests of this slab with Cl, CO and an adatom, a finer k-mesh than the energies' moved an energy of adsorption by up to 0.02 eV (1.1%), a wider cell (where the site was the same) by 0.01 eV (0.6%), and more held layers by 0.07 eV (3.0%), where the percentages are of those energies' mean size. Its low work function can bring the program's warning of density in the vacuum, but 7.5 Å more vacuum moved the energies of NH₃, NH₂ and Br by at most 0.001 eV (0.1% of their binding). Vibrations are taken on a rigid slab, so by the reduced mass the stretch of a bond to one of its N, other than H's, can be a quarter or more too low.", "method": "Plane-wave PAW DFT in our DFT code. rev-vdW-DF2 made the structures and vibrations, from starts that learned potentials proposed, and r²SCAN+rVV10, optB88-vdW and RPBE are single points on those structures. optB88-vdW is close kin to rev-vdW-DF2, so their agreement shows little, and RPBE has no dispersion, so it binds large fragments too weakly. A star marks what is adsorbed. Each fragment is alone in its cell on a clean face, where a film that grows is crowded and rough. Energies are electronic, with no zero-point energy unless they say so. The slab is Hf40N40, with its lowest 40 atoms held, in a cell of 1.03 nm² by 27.5 Å, with a dipole correction. Its k-mesh is 2×2 shifted for structures and 3×3 for energies, which are extrapolated from a Gaussian smearing of 0.2 eV. Each energy had a search for lower electronic states. rev-vdW-DF2's also tested for a magnet, and the other methods have spin only where it found one. Wavenumbers are with the slab held still, so by the reduced mass the stretch of a bond to one of its atoms is too low, by up to about half where that atom is much the lighter. Reactants and products are each at their lowest found, and apart, from runs that aren't among those timed here. Atoms count as bonded within 1.22 times the sum of their covalent radii plus 0.1 Å, and hollows of different stacking aren't told apart.", "search": "The learned potential PET-MAD began 18 scans and 40 guesses with the bonds half made, and refined the lowest, which it also tried at 24 other places. Another learned potential climbed from 32 copies of the lowest tops. DFT tried 2 of the lowest paths, and a lower one may exist. Moves between sites and conformers are taken to be faster than the step. One calculator jumped between all these structures, which is the likely cause of any warning on its trajectory's energy.", "known_errors": ["Against 15 barriers of small molecules on Ru, Rh, Ir and NiAl, derived from measurements (three are those of functionals that match molecular beams, one of them RPBE), the mean absolute error was 0.41 eV (46% of the mean size) in rev-vdW-DF2, 0.50 (55%) in r²SCAN+rVV10, 0.35 (39%) in optB88-vdW and 0.16 (18%) in RPBE. On average rev-vdW-DF2 put the 7 from the gas 0.56 eV (77%) too low, the 5 splittings on the surface 0.29 eV (31%) too low and the 3 recombinations 0.28 eV (22%) too high. In rev-vdW-DF2, 29 differences between them of over 0.2 eV (0.87 on average) were 58% off, and 86% had the right sign. So rev-vdW-DF2 missed our pass mark (0.2 eV and 25%, with differences under 50% off and 85% right in sign). RPBE met it. Trends between faces are barely tested. No measured case had a halogen, a precursor or a large ligand, or was on Mo or a silicide.", "In all 26 whole reactions that were checked against tabulated enthalpies (of metal halides, carbonyls and RuO₄), all four methods put the way from the gaseous precursor to the film too far uphill, by a mean 1.6 to 1.9 eV a molecule (47% to 57% of the mean size). Their spread doesn't show this error, and how it's shared among the steps is unknown.", "A random 162 steps were searched again on PET-MAD alone, about three times as hard and from another seed. In rev-vdW-DF2 its top was over 0.1 eV lower (about 14% of a typical barrier) in 24, and that much higher in 11. Only 10 of the lower ones were converged saddles that lead to the products, and those were at most 0.5 eV lower.", "As a test of the program alone, VASP made r²SCAN+rVV10 single points on the same structures for 1099 steps of smaller fragments without spin. Its barriers differed from our DFT code's by a mean 0.004 eV (0.6% of their mean size), and by at most 0.03."], "outcome": "On the lowest proposed path DFT couldn't converge this step's saddle, so the barrier is only an estimate, which may be too high or too low. The top is no stationary point: DFT relaxed it with its reacting coordinates held where PET-MAD's path was highest, and with springs on any other bond within the adsorbate that was about to part. ", "in_rev-vdW-DF2": {"apart": {"Hf(HBr)(NH)Br3*": "Hf to 4 Hf and 1 N; Br to 1 Hf (×3); N to 1 Hf", "Hf(NH)Br3*": "Hf to 4 Hf and 1 N; Br to 1 Hf (×3); N to 1 Hf"}, "at_the_top": {"bonds_to_the_slab_Å": {"Hf1–N(s)": [2.11], "Hf1–Hf(s)": [3.07, 3.25, 3.26, 3.31], "Br4–Hf(s)": [2.78], "Br5–Hf(s)": [2.78], "Br6–Hf(s)": [2.78], "N7–Hf(s)": [2.12]}, "own_bonds_Å": {"Br2–H3": 1.44, "Hf1–Br4": 2.67, "Hf1–Br5": 2.78, "Hf1–Br6": 2.68, "Hf1–N7": 1.98, "N7–H8": 1.02}, "bader_charge_e": -1.11, "bader_charges_e": {"Hf1": 1.97, "Br2": -0.12, "H3": 0.11, "Br4": -0.66, "Br5": -0.69, "Br6": -0.66, "N7": -1.43, "H8": 0.36}, "work_function_eV": {"clean": 2.87, "with_it": 3.4}, "d_band_centre_of_the_bonded_atoms_when_clean_eV": 1.44, "largest_move_of_a_slab_atom_Å": 0.24, "wavenumbers_cm-1": "13i 18 37 45 56 59 84 92 105 114 117 133 146 155 173 187 192 213 448 451 603 642 2512 3437", "structure_Å": "Hf1 0.00 0.00 2.21; Br2 -2.69 -0.51 5.36; H3 -3.11 0.17 6.55; Br4 1.29 2.28 2.73; Br5 2.44 -1.21 2.75; Br6 -1.03 -2.42 2.72; N7 -1.77 0.88 2.19; H8 -2.45 1.19 2.89; Hf(s) 1.16 2.03 -0.04; Hf(s) 2.19 -1.10 -0.02; Hf(s) -1.98 0.99 0.09; Hf(s) -0.93 -2.15 -0.04; N(s) 0.10 -0.05 0.11"}}, "notes": ["HBr* has no energy, as it relaxed to Br* + H*."], "doubts": ["Some of these results are doubtful; see the notes after them."], "notes_on_the_results": {"doubts": ["No minimum was found for HBr on this face, so the barrier leaves out the products. With HBr as a gas they lie 0.39 eV above the reactants in rev-vdW-DF2, and 0.13 eV above this top, so freeing it takes at least that much more."]}, "run_times": ["a search for a fragment's poses with the learned potential PET-MAD (88 atoms): 545 s on 16 vCPUs (AMD EPYC).", "a search for a step's saddles with the learned potential PET-MAD (88 atoms): 1,686 s on 16 vCPUs (AMD EPYC).", "rev-vdW-DF2 search for a saddle and its ends in our DFT code, with the learned potential PET-MAD choosing the steps (88 atoms): 1,759 s on 16 vCPUs (AMD EPYC).", "rev-vdW-DF2 relaxation of a slab in our DFT code (80 atoms): 41 s on 16 vCPUs (AMD EPYC).", "rev-vdW-DF2 single point on a slab in our DFT code, with a search for lower electronic states, 3 runs (80 to 88 atoms): 36 to 578 s each on 16 vCPUs (AMD EPYC).", "r²SCAN+rVV10 single point on a slab in our DFT code, with a search for lower electronic states, 2 runs (80 to 88 atoms): 328 to 341 s each on 16 vCPUs (AMD EPYC, Intel Xeon).", "optB88-vdW single point on a slab in our DFT code, with a search for lower electronic states, 2 runs (80 to 88 atoms): 75 to 99 s each on 16 vCPUs (AMD EPYC, Intel Xeon).", "RPBE single point on a slab in our DFT code, with a search for lower electronic states, 2 runs (80 to 88 atoms): 116 to 151 s each on 16 vCPUs (Intel Xeon).", "searches for saddles and their ends with a learned potential, and not DFT (88 atoms): 35 s on one shared H100.", "rev-vdW-DF2 force constants of an adsorbate by finite differences in our DFT code, 2 runs (88 atoms): 876 to 1,136 s each on 16 vCPUs (Intel Xeon)."]}